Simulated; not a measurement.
{"material": "amorphous B₅₆Al₂₃Na₂₁ oxide", "family": "silicate glasses and oxynitrides", "design": {"base": "B", "second": "Na", "second_percent": 21, "third": "Al", "third_percent": 23, "fourth": null, "fourth_percent": 0, "nitrogen": 0}, "nominal_atomic_percent": {"Al": 10.04, "B": 24.45, "Na": 9.17, "O": 56.33}, "method": "One cell of this glass, which learned potentials quenched from the melt and DFT then relaxed. One cell's values scatter about the glass's. Springs kept the hot anions from pairing. So fast a quench leaves more disorder than a real glass has, and the composition may really crystallise or unmix. VASP then calculated the cells in r²SCAN+rVV10 at one k-point, without spin. A cell counts as relaxed if no force is over 0.15 eV/Å. A learned potential proposes how the ions follow a strain or a field, and directions in which it slides are pinned. That can leave one cell's modulus a fifth too high. The moduli are Voigt's averages, an upper bound. Neighbours are counted within 1.32 times the cation's usual distance to its three nearest anions, and their means are over the cations. The mean bond length averages each kind of bond's median. The formation energy is from the elements' crystals and molecules, whose runs had their own cutoff and k-meshes, with no correction. The electrons' responses are plain r²SCAN's. The spectrum is of independent electrons on a finer mesh, with the empty bands raised by HSE06's shift. Tauc's line is fitted where α is 30,000 to 200,000 per cm, and no gap is given where it ends well below the cells' lowest transitions. The index is at 633 nm, from ε∞ in a finite field, with that spectrum's dispersion.", "check_against_measurements": {"summary": "Against measurements on dense films and bulk glasses of oxides and oxynitrides, this method's mean error, and its root-mean-square error in a change, were: density 1% low and 5% (45 cases); Young's modulus 18% low and 21% (29 cases); index 1% high and 3% (34 cases); dielectric constant κ 3% low and 37% (76 cases); Tauc gap 13% low and 23% (31 cases, and 1 with no value). Over amorphous materials of all sorts, they were 1% high and 2% for 50 bond lengths, and 1% high and 13% for 53 coordination numbers. No formation energy or thermal conductivity was compared.", "properties": {"density": {"bar": "met", "least_change_taken_as_resolved": "12%"}, "Young's modulus": {"bar": "missed, with an error in a change of 21% (23% among films), against a bar of 11% and 64% for predicting no change", "least_change_taken_as_resolved": "26%"}, "refractive index": {"bar": "missed, with an error in a change of 4.1% among films, against a bar of 3.5% and 19% for predicting no change", "least_change_taken_as_resolved": "7%"}, "dielectric constant κ": {"bar": "missed, with an error in a change of 37% (45% among films), against a bar of 15% and 90% for predicting no change", "least_change_taken_as_resolved": "57%"}, "Tauc gap": {"bar": "missed, with an error in a change of 23%, against a bar of 9% and 39% for predicting no change", "least_change_taken_as_resolved": "26%"}, "mean bond length": {"bar": "missed, with an error in a change of 2.7% among films, against a bar of 2% and 22% for predicting no change", "least_change_taken_as_resolved": "4%"}, "mean coordination number": {"bar": "missed, with an error in a change of 13% (15% among films), against a bar of 10% and 69% for predicting no change", "least_change_taken_as_resolved": "17%"}}}, "atoms_in_the_cell": {"Al": 10, "B": 25, "Na": 9, "O": 57}, "density_g_per_cm3": 2.131, "youngs_modulus_gpa": 36.536, "mean_coordination": 3.818, "mean_bond_length_angstrom": 1.807, "formation_energy_ev_per_atom": -2.681, "static_dielectric_constant": 4.807, "refractive_index": 1.483, "tauc_gap_ev": 7.101, "bulk_modulus_gpa": 26.304, "shear_modulus_gpa": 14.401, "electronic_dielectric_constant": 2.174, "hse06_gap_between_levels_at_gamma_ev": 6.328, "failures": [], "structure_from_the_learned_potential": {"cubic_cell_side_angstrom": 10.973, "positions_angstrom": {"Al": [[8.487, 6.376, 2.471], [8.474, 10.63, 7.908], [6.287, 1.584, 3.416], [4.496, 10.482, 10.04], [2.226, 4.643, 8.632], [0.701, 4.608, 0.331], [9.004, 8.37, 9.987], [3.728, 3.745, 0.16], [2.816, 9.511, 5.844], [1.151, 6.428, 2.609]], "B": [[6.538, 4.596, 7.21], [2.342, 6.9, 7.227], [6.448, 3.959, 4.781], [9.422, 10.906, 5.176], [2.37, 9.245, 0.618], [9.4, 2.002, 8.779], [9.118, 4.296, 0.391], [7.662, 10.202, 3.721], [5.925, 5.802, 3.153], [4.762, 3.73, 8.569], [6.245, 9.141, 8.256], [10.737, 3.207, 8.36], [10.002, 5.678, 4.202], [3.392, 0.408, 7.688], [8.553, 2.602, 1.862], [8.406, 9.011, 1.577], [3.705, 5.378, 2.562], [0.512, 7.517, 0.128], [4.54, 1.272, 1.201], [10.891, 2.992, 2.642], [7.102, 6.862, 8.485], [0.308, 6.152, 6.185], [2.534, 8.804, 3.128], [1.322, 0.593, 6.534], [0.176, 1.628, 4.667]], "Na": [[0.408, 8.8, 7.866], [7.509, 0.61, 0.145], [1.903, 4.104, 4.988], [5.068, 9.89, 2.667], [5.882, 1.066, 6.562], [8.528, 7.739, 5.896], [1.903, 1.263, 9.998], [6.346, 5.655, 0.179], [9.629, 5.68, 8.588]], "O": [[8.728, 9.864, 4.539], [2.913, 9.927, 10.569], [1.233, 10.311, 6.054], [3.614, 2.063, 0.565], [5.861, 3.521, 7.72], [6.297, 2.616, 4.841], [10.503, 6.958, 6.879], [6.41, 4.564, 3.555], [2.703, 8.157, 6.927], [8.442, 9.446, 0.287], [2.062, 0.854, 7.687], [6.664, 0.028, 4.176], [5.208, 0.282, 0.482], [10.806, 5.236, 5.221], [6.797, 10.22, 7.624], [8.733, 6.111, 4.251], [7.813, 7.09, 9.617], [0.594, 3.424, 1.577], [9.297, 9.292, 8.566], [0.817, 1.696, 5.887], [9.355, 3.221, 8.068], [8.464, 5.216, 1.126], [1.119, 8.695, 0.439], [7.558, 9.747, 2.43], [6.557, 7.859, 7.721], [9.52, 2.923, 2.786], [10.795, 1.998, 9.095], [3.01, 9.191, 1.848], [3.538, 3.715, 7.981], [3.878, 10.725, 6.595], [5.491, 9.222, 9.368], [6.697, 6.652, 2.475], [10.488, 7.446, 10.221], [4.804, 1.407, 2.531], [1.71, 6.092, 6.252], [0.991, 6.352, 0.795], [4.579, 6.045, 3.394], [2.463, 6.358, 8.466], [10.208, 0.706, 4.34], [2.146, 4.19, 10.375], [7.488, 1.869, 2.186], [10.137, 4.586, 10.498], [9.086, 7.933, 1.978], [0.659, 4.119, 8.05], [7.046, 5.54, 8.084], [10.549, 5.756, 2.933], [4.95, 4.007, 9.89], [4.193, 4.875, 1.389], [6.708, 4.764, 5.877], [9.293, 0.192, 6.472], [1.493, 7.967, 3.262], [4.119, 0.682, 8.792], [0.628, 2.548, 3.757], [8.481, 1.076, 8.977], [8.737, 2.955, 0.529], [2.4, 5.272, 2.939], [3.236, 9.329, 4.164]]}}, "structure_relaxed_by_dft": {"cubic_cell_side_angstrom": 10.894, "positions_angstrom": {"Al": [[8.458, 6.333, 2.443], [8.385, 10.557, 7.808], [6.226, 1.508, 3.431], [4.461, 10.432, 9.964], [2.216, 4.598, 8.534], [0.674, 4.552, 0.28], [8.939, 8.32, 9.887], [3.678, 3.68, 0.167], [2.804, 9.466, 5.818], [1.112, 6.353, 2.572]], "B": [[6.529, 4.489, 7.204], [2.393, 6.88, 7.245], [6.48, 3.908, 4.773], [9.399, 10.836, 5.124], [2.329, 9.201, 0.592], [9.261, 2.012, 8.659], [9.004, 4.248, 0.358], [7.646, 10.084, 3.701], [5.922, 5.764, 3.153], [4.719, 3.633, 8.483], [6.161, 9.046, 8.152], [10.612, 3.216, 8.259], [9.931, 5.684, 4.188], [3.379, 0.459, 7.649], [8.453, 2.562, 1.847], [8.376, 8.953, 1.523], [3.684, 5.318, 2.561], [0.5, 7.45, 0.086], [4.479, 1.217, 1.249], [10.797, 2.991, 2.615], [7.007, 6.781, 8.442], [0.38, 6.152, 6.151], [2.493, 8.727, 3.102], [1.303, 0.622, 6.524], [0.189, 1.67, 4.647]], "Na": [[0.452, 8.795, 7.872], [7.439, 0.65, 0.115], [1.975, 4.068, 5.013], [5.075, 9.702, 2.639], [5.842, 1.131, 6.613], [8.521, 7.771, 5.919], [1.826, 1.277, 9.977], [6.242, 5.608, 0.192], [9.582, 5.689, 8.502]], "O": [[8.742, 9.765, 4.492], [2.86, 9.905, 10.467], [1.22, 10.268, 6.02], [3.552, 2.015, 0.614], [5.837, 3.394, 7.659], [6.257, 2.575, 4.824], [10.497, 6.963, 6.841], [6.45, 4.546, 3.562], [2.714, 8.152, 6.949], [8.407, 9.433, 0.244], [2.034, 0.866, 7.688], [6.644, 10.863, 4.183], [5.169, 0.25, 0.515], [10.809, 5.263, 5.158], [6.733, 10.1, 7.495], [8.681, 6.159, 4.264], [7.73, 7.059, 9.557], [0.57, 3.379, 1.527], [9.218, 9.221, 8.45], [0.813, 1.74, 5.878], [9.225, 3.24, 7.954], [8.357, 5.158, 1.109], [1.088, 8.636, 0.399], [7.524, 9.64, 2.409], [6.453, 7.745, 7.643], [9.427, 2.897, 2.761], [10.659, 1.989, 8.98], [2.972, 9.129, 1.822], [3.512, 3.672, 7.85], [3.848, 10.713, 6.537], [5.418, 9.159, 9.27], [6.66, 6.637, 2.461], [10.417, 7.377, 10.073], [4.723, 1.328, 2.586], [1.781, 6.056, 6.258], [0.977, 6.284, 0.756], [4.565, 5.957, 3.407], [2.521, 6.315, 8.476], [10.176, 0.724, 4.291], [2.116, 4.107, 10.264], [7.396, 1.823, 2.186], [10.026, 4.536, 10.383], [9.069, 7.861, 1.872], [0.627, 4.126, 7.965], [6.933, 5.44, 8.116], [10.414, 5.694, 2.878], [4.885, 3.911, 9.808], [4.166, 4.821, 1.378], [6.775, 4.681, 5.885], [9.227, 0.237, 6.408], [1.44, 7.897, 3.221], [4.137, 0.748, 8.734], [0.622, 2.609, 3.748], [8.333, 1.09, 8.859], [8.624, 2.902, 0.504], [2.374, 5.225, 2.93], [3.212, 9.223, 4.144]]}}, "run_times": ["melt and quench on the learned potential PET-MAD-S 1.6 (with VASP's single points, to correct its pressure), 6 runs (100 to 101 atoms): 2,923 to 7,580 s each on 4 vCPUs (AMD EPYC, Intel Xeon).", "r²SCAN+rVV10 relaxation in VASP, 6 runs (100 to 101 atoms): 648 to 2,015 s each on 16 vCPUs (AMD EPYC, Intel Xeon).", "r²SCAN response to a field in VASP, 4 runs (100 to 101 atoms): 761 to 1,367 s each on 16 vCPUs (AMD EPYC, Intel Xeon).", "r²SCAN+rVV10 force constants in VASP, 4 runs (100 to 101 atoms): 742 to 1,120 s each on 16 vCPUs (AMD EPYC).", "r²SCAN+rVV10 elastic constants in VASP, 5 runs (100 to 101 atoms): 1,294 to 1,968 s each on 16 vCPUs (AMD EPYC, Intel Xeon).", "HSE06 levels in VASP, 4 runs (100 to 101 atoms): 113 to 189 s each on 16 vCPUs (AMD EPYC).", "r²SCAN optical spectrum in VASP, 4 runs (100 to 101 atoms): 393 to 718 s each on 16 vCPUs (AMD EPYC, Intel Xeon).", "r²SCAN response to a field in VASP (again, by damped steps, as the Born charges had missed their sum rule), 2 runs (101 atoms): 1,929 to 2,398 s each on 16 vCPUs (AMD EPYC).", "r²SCAN+rVV10 elastic constants in VASP, with no result: 1,851 s on 16 vCPUs (AMD EPYC)."]}